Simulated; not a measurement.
{"series": "Ru(cymene)* + O* → Ru(cyclo[C(C(CH3)2)CHCHC(CH3)CHCH])* + OH* (cymene is p-cymene, C10H14), on the clean faces of conductors", "what_changes": "the face", "about": "These values are gathered from the members' own records, and the series may have further members that aren't given here. A pair of members is compared in the methods that have both. The methods disagree on it if two put it in opposite orders, each by more than any stated margin, and it's otherwise too close to tell if one is within that margin. Signs are counted likewise. A percentage is null where the mean size is within the margin. Agreement between methods doesn't show that they're right.", "quantities": [{"quantity": "the reaction's energy, in eV", "methods_and_checks": ["Plane-wave PAW DFT. rev-vdW-DF2 made the structures and vibrations, from starts that learned potentials proposed, and r²SCAN+rVV10, optB88-vdW and RPBE are single points on those structures. optB88-vdW is close kin to rev-vdW-DF2, so their agreement shows little, and RPBE has no dispersion, so it binds large fragments too weakly. A star marks what is adsorbed. Each fragment is alone in its cell on a clean face, where a film that grows is crowded and rough. Energies are electronic, with no zero-point energy unless they say so. Against 9 binding energies of H, O and small molecules on Ru, Rh and Ir, derived from measurements, the mean absolute error was 0.33 eV (29% of the mean size) in rev-vdW-DF2, 0.49 (43%) in r²SCAN+rVV10, 0.33 (29%) in optB88-vdW and 0.29 (25%) in RPBE. In rev-vdW-DF2, all of them were too strong. RPBE's error is mostly that of NH₃ and two alkanes, which it binds too weakly or not at all. In rev-vdW-DF2, 7 differences between them of over 0.2 eV (0.61 on average) were 25% off, and 100% had the right sign. So rev-vdW-DF2 missed our pass mark (0.2 eV and 25%, with differences under 50% off and 85% right in sign). Trends between faces are barely tested. No measured case had a halogen, a precursor or a large ligand, or was on Mo or a compound. In all 26 whole reactions that were checked against tabulated enthalpies (of metal halides, carbonyls and RuO₄), all four methods put the way from the gaseous precursor to the film too far uphill, by a mean 1.6 to 1.9 eV a molecule (47% to 57% of the mean size). Their spread doesn't show this error, and how it's shared among the steps is unknown."], "members": [{"member": "Ru(0001)", "note": "Ru(cyclo[C(C(CH3)2)CHCHC(CH3)CHCH])* has a ring that lies on the slab, and holds its Ru by only one carbon, so it's well on the way to splitting.", "rev-vdW-DF2": 0.26, "r²SCAN+rVV10": 0.14, "optB88-vdW": 0.52, "RPBE": 1.37}, {"member": "Ru(10-11)", "note": "Ru(cyclo[C(C(CH3)2)CHCHC(CH3)CHCH])* has a ring that lies on the slab, and holds its Ru by only one carbon, so it's well on the way to splitting.", "rev-vdW-DF2": -0.1, "r²SCAN+rVV10": -0.29, "optB88-vdW": 0.08, "RPBE": 0.78}], "agreement": {"margin": 0.05, "all methods but RPBE": {"on_each_member's_sign": {"agree": 1, "disagree": 1}, "on_each_pair's_order": {"agree": 1, "disagree": 0}}, "all methods": {"on_each_member's_sign": {"agree": 1, "disagree": 1}, "on_each_pair's_order": {"agree": 1, "disagree": 0}}, "r²SCAN+rVV10 against rev-vdW-DF2": {"on_each_member's_sign": {"agree": 2, "disagree": 0}, "on_each_pair's_order": {"agree": 1, "disagree": 0}, "mean_difference": -0.155, "mean_absolute_difference_as_percent_of_the_mean_size": 86.1, "mean_absolute_difference_in_changes_between_members_as_percent_of_their_mean_size": 19.4}, "optB88-vdW against rev-vdW-DF2": {"on_each_member's_sign": {"agree": 1, "disagree": 1}, "on_each_pair's_order": {"agree": 1, "disagree": 0}, "mean_difference": 0.22, "mean_absolute_difference_as_percent_of_the_mean_size": 122.2, "mean_absolute_difference_in_changes_between_members_as_percent_of_their_mean_size": 22.2}, "RPBE against rev-vdW-DF2": {"on_each_member's_sign": {"agree": 1, "disagree": 1}, "on_each_pair's_order": {"agree": 1, "disagree": 0}, "mean_difference": 0.995, "mean_absolute_difference_as_percent_of_the_mean_size": 552.8, "mean_absolute_difference_in_changes_between_members_as_percent_of_their_mean_size": 63.9}}}, {"quantity": "the barrier, as the rise from the reactants to the highest of them, the top and the products, in eV", "methods_and_checks": ["Plane-wave PAW DFT. rev-vdW-DF2 made the structures and vibrations, from starts that learned potentials proposed, and r²SCAN+rVV10, optB88-vdW and RPBE are single points on those structures. optB88-vdW is close kin to rev-vdW-DF2, so their agreement shows little, and RPBE has no dispersion, so it binds large fragments too weakly. A star marks what is adsorbed. Each fragment is alone in its cell on a clean face, where a film that grows is crowded and rough. Energies are electronic, with no zero-point energy unless they say so. Against 15 barriers of small molecules on Ru, Rh, Ir and NiAl, derived from measurements (three are those of functionals that match molecular beams, one of them RPBE), the mean absolute error was 0.41 eV (46% of the mean size) in rev-vdW-DF2, 0.50 (55%) in r²SCAN+rVV10, 0.35 (39%) in optB88-vdW and 0.16 (18%) in RPBE. On average rev-vdW-DF2 put the 7 from the gas 0.56 eV (77%) too low, the 5 splittings on the surface 0.29 eV (31%) too low and the 3 recombinations 0.28 eV (22%) too high. In rev-vdW-DF2, 29 differences between them of over 0.2 eV (0.87 on average) were 58% off, and 86% had the right sign. So rev-vdW-DF2 missed our pass mark (0.2 eV and 25%, with differences under 50% off and 85% right in sign). RPBE met it. Trends between faces are barely tested. No measured case had a halogen, a precursor or a large ligand, or was on Mo or a silicide. In all 26 whole reactions that were checked against tabulated enthalpies (of metal halides, carbonyls and RuO₄), all four methods put the way from the gaseous precursor to the film too far uphill, by a mean 1.6 to 1.9 eV a molecule (47% to 57% of the mean size). Their spread doesn't show this error, and how it's shared among the steps is unknown."], "members": [{"member": "Ru(0001)", "note": "Ru(cyclo[C(C(CH3)2)CHCHC(CH3)CHCH])* has a ring that lies on the slab, and holds its Ru by only one carbon, so it's well on the way to splitting. ", "rev-vdW-DF2": 1.42, "r²SCAN+rVV10": 1.57, "optB88-vdW": 1.44, "RPBE": 1.42}, {"member": "Ru(10-11)", "note": "Ru(cyclo[C(C(CH3)2)CHCHC(CH3)CHCH])* has a ring that lies on the slab, and holds its Ru by only one carbon, so it's well on the way to splitting. ", "rev-vdW-DF2": 1.47, "r²SCAN+rVV10": 1.56, "optB88-vdW": 1.45, "RPBE": 1.4}], "agreement": {"margin": 0.05, "all methods but RPBE": {"on_each_member's_sign": {"agree": 2, "disagree": 0}, "on_each_pair's_order": {"agree": 0, "disagree": 0, "too_close_to_tell": 1}}, "all methods": {"on_each_member's_sign": {"agree": 2, "disagree": 0}, "on_each_pair's_order": {"agree": 0, "disagree": 0, "too_close_to_tell": 1}}, "r²SCAN+rVV10 against rev-vdW-DF2": {"on_each_member's_sign": {"agree": 2, "disagree": 0}, "on_each_pair's_order": {"agree": 0, "disagree": 0, "too_close_to_tell": 1}, "mean_difference": 0.12, "mean_absolute_difference_as_percent_of_the_mean_size": 8.3, "mean_absolute_difference_in_changes_between_members_as_percent_of_their_mean_size": 120.0}, "optB88-vdW against rev-vdW-DF2": {"on_each_member's_sign": {"agree": 2, "disagree": 0}, "on_each_pair's_order": {"agree": 0, "disagree": 0, "too_close_to_tell": 1}, "mean_difference": 0.0, "mean_absolute_difference_as_percent_of_the_mean_size": 1.4, "mean_absolute_difference_in_changes_between_members_as_percent_of_their_mean_size": 80.0}, "RPBE against rev-vdW-DF2": {"on_each_member's_sign": {"agree": 2, "disagree": 0}, "on_each_pair's_order": {"agree": 0, "disagree": 0, "too_close_to_tell": 1}, "mean_difference": -0.035, "mean_absolute_difference_as_percent_of_the_mean_size": 2.4, "mean_absolute_difference_in_changes_between_members_as_percent_of_their_mean_size": 140.0}}}]}